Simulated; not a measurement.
{"formula": "TiRh4Ir", "space_group": "Cmmm", "property": "Mössbauer parameters", "of": {"nucleus": "193Ir"}, "method": {"name": "r²SCAN", "program": "dft", "known_error": "These runs use's own PAW data, which differ from the ground state's."}, "notes": ["Spin–orbit coupling is left out, which can move the gradients at and beside Ir. In our tests it moved some heavy elements' by next to nothing, and Bi's in Bi₂Se₃ by over half."], "values": {"sites": {"Ir": {"isomer_shift_mm_per_s": 1.15, "quadrupole_splitting_mm_per_s": -1.71, "Vzz_1e21_V_per_m2": -10.8, "asymmetry": 0.43, "Vzz_axis": "along b"}}}, "structure": {"cell": {"a": 3.814, "b": 11.508, "c": 3.819}, "sites": [["Ti", "2a", 0, 0, 0], ["Rh", "4i", 0, 0.3359, 0], ["Rh", "4j", 0, 0.166, 0.5], ["Ir", "2c", 0.5, 0, 0.5]], "relaxed_in": "r²SCAN", "starting_structure": "a calculated one from the Alexandria database"}, "ground_state": {"method": "r²SCAN", "program": "dft", "energy_above_hull_meV_per_atom": 19, "magnetic_order": "none"}, "notes_on_the_results": {"notes": ["The parameters are for atoms at rest. Velocities are for the γ ray of 73 keV. The splitting has the sign of eQVzz, for the ground level's tabulated quadrupole moment Q of +751 mb (Stone, IAEA, INDC(NDS)-0833, 2021).", "By Löwdin's projections in the DFT code, Ir's d orbitals hold 7.88 electrons, and dxy + dx²−y² − (dxz + dyz)/2 − dz² is +0.08, with z along the axis of Vzz. These counts move charge from anions to cations, so they compare only between sites with like neighbours, and to about 0.03 electron. A positive imbalance makes Vzz more positive, but uneven p orbitals, which aren't counted, often outweigh it.", "The isomer shift is against Ir metal, from the density at the nucleus by a straight line that is fitted to the measured shifts of 7 sites. So few sites make the known error itself unsure, and five of them are complex ions, which we calculated in salts of our own choice."]}, "run_times": {"this_property": ["r²SCAN single point with electric field gradients (6 atoms, 4,500 k-points): 1.9 min on 4 vCPUs (Intel Xeon).", "r²SCAN single point with electric field gradients on a coarser k-mesh as a check (6 atoms, 2,112 k-points): 22 s on 4 vCPUs (Intel Xeon).", "r²SCAN single point (6 atoms, 972 k-points): 23 s on 4 vCPUs (AMD EPYC).", "Together these used 11 vCPU-minutes."]}}